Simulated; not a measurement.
{"formula": "SrCaVF6", "space_group": "P-31c", "property": "magnetocrystalline anisotropy and orbital moments", "method": {"name": "r²SCAN with spin–orbit coupling, in the projected form, by second variation", "program": "dft", "known_error": "On insulators with first-row d³ or high-spin d⁵ ions in our tests, it missed the measured anisotropy by up to 0.35 meV per magnetic atom. On eight of those in the DFT code, second variation missed by up to 0.13 meV, which was half of that crystal's measured value, and gave the wrong sign for one with a tiny anisotropy. r²SCAN has no unique form for spins that can tilt. On 60 random magnets with small cells, in the DFT code but with older PAW data and coarser k-meshes, the spin–orbit part in its multicollinear form, which we trust less, differed from the projected form's by a median of 21%, and had the other sign for 6. In the projected form, second variation came within 10% of self-consistent runs for 56 of the 58 of those that had both."}, "notes": ["These values belong to the calculated collinear order, which may well not be the real one, and another order would have others.", "The anisotropy is for 0 K, and includes the dipolar energy. We haven't tested the orbital moments against measurements.", "The remaining notes are on the crystal's structure and ground state.", "In our tests on five chlorides and bromides, the gap in r²SCAN with a U was up to 1.5 eV too narrow. We have tested no fluoride, whose gap may be several eV too narrow.", "r²SCAN+U can choose the wrong magnetic order, or give one to a crystal that really has none."], "caution": "Some of these results are doubtful; see the notes after them.", "values": {"anisotropy_constant_MJ_per_m3": 0.015, "anisotropy_energy_meV_per_magnetic_atom": 0.013, "easy_axis": "c", "direction_is_clear_of_the_known_error": false, "spin_magnetisation_T": 0.25, "orbital_moments_μB": {"spins along c": {"V": -0.026}, "spins along [1 −1 0]": {"V": -0.025}}}, "structure": {"cell": {"a": 5.668, "c": 10.229}, "sites": [["Sr", "2b", 0, 0, 0], ["Ca", "2c", "1/3", "2/3", 0.25], ["V", "2d", "2/3", "1/3", 0.25], ["F", "12i", 0.0212, 0.3603, 0.6385]], "relaxed_in": "r²SCAN+U (U = 1 eV on V)", "starting_structure": "a calculated one from the Alexandria database"}, "ground_state": {"method": "r²SCAN+U", "program": "dft", "energy_above_hull_meV_per_atom": 74, "magnetic_order": "ferromagnetic", "kind_of_order_is_decided_in_this_method": false}, "notes_on_the_results": {"notes": ["Spin–orbit coupling is added to the collinear state by second variation. In r²SCAN the spin moments within atomic spheres are V 2.27 μB. This calculation leaves out the U, so its moments and gap differ from the ground state's. Without spin–orbit coupling, and on a rough k-mesh, the gap is about 1.9 eV.", "The easy axis comes out as c. Spins at right angles to it, along [1 −1 0], cost 0.0135 meV per magnetic atom more, so K = 0.0152 MJ/m³. K is less than semilocal functionals usually miss by in an insulator, so which direction is easier isn't settled.", "In meV per magnetic atom, the energy along [1 −1 0] less that along c is made of +0.0160 from spin–orbit coupling in second variation and −0.0025 from the dipolar fields between the atoms (without a sample's shape). Half the change in each element's spin–orbit energy is Sr −0.0001, Ca −0.0001, V +0.0152, F +0.0010. That splits what two elements cause together equally between them, and would add up to the first part if second order were exact.", "Orbital moments are means over a site's atoms, projected on orthogonalised (Löwdin) atomic orbitals, in second variation, and positive where parallel to the atom's spin.", "The anisotropy field 2|K|/M would be 0.155 T and the hardness 0.56, but no field, magnetic hardness or energy product is given as a value, since K's sign isn't settled.", "The dipolar part is summed over the spin density of the run without spin–orbit coupling. It leaves out each atom's field on itself, taking an atom to be all the points that lie nearest to it. With touching spheres as the atoms, it would be +0.0005 meV per magnetic atom, in place of −0.0025.", "In its projected form, r²SCAN sees the spin density only along the direction that is being tested, so a tilt of the spins away from that direction has no exchange field.", "The finest k-mesh has 384 points, with a smearing of 0.05 eV. The directions are compared by their free energies at that smearing. The PAW data and the cutoff, of 627 eV, are the defaults of the DFT code.", "The remaining notes are on the crystal's structure and ground state.", "The magnetic order is undecided, since the lowest states are too close to rank with confidence.", "The gap depends on the order: in r²SCAN+U and on the same k-points, another state, with opposed spins and no net moment, has a gap that is 0.11 eV wider."]}, "run_times": {"this_property": ["r²SCAN single point (18 atoms, 48 k-points, spin-polarised): 26 s on 4 vCPUs (Intel Xeon).", "NumPy and SciPy, dipolar sum over the spin density: 30 s on 4 vCPUs (Intel Xeon).", "r²SCAN single point with force-theorem magnetic anisotropy, continued from the converged state (18 atoms, 48 k-points, 384-point k-mesh for the non-self-consistent bands, spin-polarised): 4.0 min on 4 vCPUs (Intel Xeon).", "Together these used 20 vCPU-minutes."]}}